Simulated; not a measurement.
{"formula": "C28H24CoN18", "space_group": "P-1", "property": "relaxed structure and formation energy", "method": {"name": "r²SCAN+rVV10", "program": "dft", "known_error": "On molecular and organic crystals with hydrogen in our tests, none with a Hubbard U, it put 14 formation energies 0.1 eV per atom below their measured enthalpies, and made volumes 5% too small, on average. Its competing phases and elements may have used any of our builds. Put on one zero, their energies agreed within 0.13 meV per atom in nine of ten, but about one magnetic run in fifty ended in another state."}, "notes": ["The hull is built from a list of measured and predicted phases of these elements, in the same method. Most of those were relaxed by a learned potential and then loosely by DFT, which in a few left the potential's cell as it was.", "In our tests the cohesive energies of 22 transition metals missed by 0.4 eV per atom on average, and a compound carries its elements' errors in proportion.", "The formation energy leaves out zero-point energy, which matters with so much hydrogen.", "An organic compound can lie far above the hull and still keep, since its bonds change only over high barriers.", "The groups are judged by their atoms' distances, and leave out bonds to metals.", "A label such as C1 counts that element's sites, in the structure's order.", "The formation energy is relative to ferromagnetic fcc Co (lower in r²SCAN+rVV10 than its usual form), graphite, N₂ molecules and H₂ molecules.", "Our list of phases has no other structure of this formula, so none was compared.", "Without a U, the gap in r²SCAN+rVV10 of a compound with moments on an open d shell can be several times too narrow.", "r²SCAN+rVV10 can choose the wrong magnetic order, or give one to a crystal that really has none."], "caution": "Some of these results are doubtful; see the notes after them.", "structure": {"cell": {"a": 8.157, "b": 9.213, "c": 9.44, "alpha": 93.86, "beta": 94.48, "gamma": 98.01}, "sites": [["Co", "1a", 0, 0, 0], ["C", "2i", 0.0797, 0.9966, 0.334], ["C", "2i", 0.1631, 0.342, 0.0188], ["C", "2i", 0.1441, 0.3984, 0.4108], ["C", "2i", 0.1879, 0.3526, 0.544], ["C", "2i", 0.2047, 0.5392, 0.3774], ["C", "2i", 0.23, 0.8705, 0.2199], ["C", "2i", 0.2313, 0.7976, 0.8465], ["C", "2i", 0.2896, 0.4496, 0.6435], ["C", "2i", 0.31, 0.6362, 0.4753], ["C", "2i", 0.3364, 0.0215, 0.8545], ["C", "2i", 0.3405, 0.5602, 0.0513], ["C", "2i", 0.351, 0.5914, 0.6108], ["C", "2i", 0.3854, 0.7833, 0.4296], ["C", "2i", 0.4588, 0.692, 0.7243], ["N", "2i", 0.1122, 0.218, 0.0271], ["N", "2i", 0.113, 0.9554, 0.1997], ["N", "2i", 0.1688, 0.9418, 0.4346], ["N", "2i", 0.2018, 0.48, 0.0029], ["N", "2i", 0.2044, 0.9309, 0.8937], ["N", "2i", 0.2639, 0.8614, 0.359], ["N", "2i", 0.3727, 0.809, 0.7828], ["N", "2i", 0.4414, 0.9517, 0.7867], ["N", "2i", 0.4571, 0.6476, 0.0888], ["H", "2i", 0.0137, 0.9358, 0.6414], ["H", "2i", 0.0637, 0.3245, 0.3323], ["H", "2i", 0.1423, 0.2424, 0.5707], ["H", "2i", 0.1546, 0.6947, 0.8588], ["H", "2i", 0.1689, 0.5743, 0.2735], ["H", "2i", 0.2936, 0.8175, 0.1399], ["H", "2i", 0.3242, 0.4153, 0.748], ["H", "2i", 0.3563, 0.1393, 0.8774], ["H", "2i", 0.448, 0.8566, 0.5187], ["H", "2i", 0.4287, 0.2517, 0.3142], ["H", "2i", 0.4757, 0.7664, 0.3527], ["H", "2i", 0.4961, 0.6294, 0.8123]], "relaxed_in": "r²SCAN+rVV10", "before_relaxation": {"source": "a measured one from the Crystallography Open Database", "space_group": "P-1", "cell": {"a": 8.517, "b": 9.092, "c": 9.622, "alpha": 93.98, "beta": 95.02, "gamma": 97.59}, "sites": [["Co", "1a", 0, 0, 0], ["C", "2i", 0.0706, 0.9902, 0.3304], ["C", "2i", 0.1548, 0.3483, 0.018], ["C", "2i", 0.1548, 0.4031, 0.4172], ["C", "2i", 0.1966, 0.359, 0.5471], ["C", "2i", 0.2108, 0.5441, 0.3838], ["C", "2i", 0.2299, 0.8813, 0.2239], ["C", "2i", 0.2307, 0.8061, 0.8453], ["C", "2i", 0.2907, 0.4578, 0.6444], ["C", "2i", 0.3085, 0.6441, 0.4789], ["C", "2i", 0.3247, 0.0309, 0.8597], ["C", "2i", 0.334, 0.5617, 0.0535], ["C", "2i", 0.3479, 0.6009, 0.6126], ["C", "2i", 0.3779, 0.7925, 0.4334], ["C", "2i", 0.4506, 0.703, 0.7245], ["N", "2i", 0.1042, 0.2262, 0.0262], ["N", "2i", 0.1102, 0.9572, 0.1997], ["N", "2i", 0.157, 0.9392, 0.4308], ["N", "2i", 0.1984, 0.4878, 0.002], ["N", "2i", 0.2005, 0.9375, 0.8956], ["N", "2i", 0.2587, 0.8687, 0.3607], ["N", "2i", 0.3648, 0.8188, 0.7843], ["N", "2i", 0.4272, 0.9646, 0.7916], ["N", "2i", 0.4468, 0.6425, 0.0931], ["H", "2i", 0.0116, 0.9551, 0.6525], ["H", "2i", 0.0886, 0.3379, 0.3517], ["H", "2i", 0.1615, 0.263, 0.5692], ["H", "2i", 0.1661, 0.7165, 0.8518], ["H", "2i", 0.1822, 0.5727, 0.2952], ["H", "2i", 0.2864, 0.842, 0.1552], ["H", "2i", 0.3166, 0.4285, 0.7332], ["H", "2i", 0.3369, 0.1333, 0.8812], ["H", "2i", 0.4278, 0.8554, 0.5151], ["H", "2i", 0.4564, 0.2499, 0.3151], ["H", "2i", 0.4597, 0.7771, 0.3719], ["H", "2i", 0.487, 0.6448, 0.7985]]}}, "values": {"formation_energy_eV_per_atom": 0.058, "energy_above_hull_meV_per_atom": 241, "cohesive_energy_eV_per_atom": 5.06, "band_gap_eV": 1.66, "gap_is_direct": true, "least_direct_gap_eV": 1.66, "density_g_per_cm3": 1.6, "volume_Å3_per_atom": 9.83, "magnetic_order": "ferromagnetic", "kind_of_order_is_decided_in_this_method": false, "net_moment_μB_per_formula_unit": 3.0, "covalent_groups_of_non_metals_per_formula_unit": {"C12H12N6": 2, "C2N3": 2}, "dimensions_of_bonding": 1, "is_polar": false, "nearest_neighbours_Å": {"C–H": 1.08, "C–N": 1.17, "C–C": 1.39, "Co–N": 2.08}, "neighbours": {"Co": "6 N (2 at 2.08, 2 at 2.12 and 2 at 2.16 Å) [CoN₆ octahedron]", "C1, C6, C7 and C10": "1 H at 1.08 Å and 2 N at 1.32 to 1.36 Å (N–C–N 109 to 114°)", "C2 and C11": "2 N at 1.17 to 1.29 Å (171 to 173° apart)", "C3, C4, C5 and C8": "1 H at 1.08 Å and 2 C at 1.39 to 1.40 Å (C–C–C 119 to 121°)", "C9 and C12": "3 C at 1.39 to 1.51 Å", "C13 and C14": "2 H at 1.09 Å (108° apart), 1 N at 1.45 to 1.47 Å and 1 C at 1.51 Å (N–C–C 112 to 113°)", "N1": "1 C at 1.17 Å and 1 Co at 2.08 Å (C–N–Co 168°)", "N2 and N5": "2 C at 1.33 to 1.36 Å (104° apart) and 1 Co at 2.12 to 2.16 Å", "N3 and N8": "1 C at 1.32 Å and 1 N at 1.35 Å (C–N–N 103°)", "N4": "2 C at 1.29 Å (125° apart)", "N6 and N7": "2 C at 1.33 to 1.47 Å and 1 N at 1.35 Å", "N9": "1 C at 1.17 Å", "H1, H2, H3, H4, H5, H6, H7, H8, H9, H10, H11 and H12": "1 C at 1.08 to 1.09 Å"}, "lowest_mixture_of_other_formulas": [{"formula": "C3H6N6", "space_group": "P2_1/c", "share_of_atoms": 0.528, "formation_energy_eV_per_atom": -0.23}, {"formula": "C", "share_of_atoms": 0.289}, {"formula": "NH3", "space_group": "P2_13", "share_of_atoms": 0.169, "formation_energy_eV_per_atom": -0.365, "structure_is_from": "the Materials Project"}, {"formula": "Co", "share_of_atoms": 0.014}], "energy_above_that_mixture_meV_per_atom": 241}, "measured": ["Measured at an unlisted temperature: a = 8.517 Å, b = 9.092 Å, c = 9.622 Å, α = 93.98°, β = 95.02° and γ = 97.59° (Zhang and Shen, Acta Crystallographica E, 2014; COD 2239629). The relaxed volume is 4.8% smaller. In the measured cell, the relaxed fractional coordinates put every atom but H within 0.19 Å of its measured place, and every H within 0.28 Å. A measured place of H is often rough, above all where it was found with X-rays, which hardly see H and put it too near the atom that it is bonded to."], "notes_on_the_results": {"notes": ["DFT reaches this structure both by itself and after a learned potential has taken the relaxation's first steps. No distortion of lower symmetry was looked for, except any that an order of spins or orbitals brings, so the crystal may be unstable against one.", "The strongest bonds, judged by their lengths, form chains, and the shortest contact between those is N–H at 2.25 Å. Between atoms other than H it is C–N at 2.95 Å.", "The magnetic order is undecided, since the lowest states are too close to rank with confidence. The spins lie 8.2 Å or more apart and hardly couple, so they would be paramagnetic at all but the lowest temperatures.", "The band gap is direct, at the zone-boundary point k = (0.5, 0, 0). Both edges of the gap belong to the minority spin. Here k is in the reciprocal axes of the conventional cell."]}, "run_times": {"relaxation_and_ground_state": ["The learned potential PET-OMat, first guess at the structure, which DFT may not use (71 atoms): 60 s on 4 vCPUs (AMD EPYC).", "r²SCAN+rVV10 single point, 19 runs: from 9 s (71 atoms, 12 k-points, light settings) to 94 s (71 atoms, 64 k-points, spin-polarised) on 16 vCPUs (AMD EPYC), summing to 9.2 min.", "r²SCAN+rVV10 relaxation, 8 runs (spin-polarised): from 29 s (71 atoms, 16 k-points, 2 steps) to 2.0 min (71 atoms, 16 k-points, 13 steps) on 16 vCPUs (AMD EPYC), summing to 11 min.", "r²SCAN+rVV10 single point with band energies, 2 runs (71 atoms, 64 k-points, spin-polarised): 1.7 min (bands at 46 k-points) and 2.2 min (bands at 95 k-points) on 16 vCPUs (AMD EPYC).", "Together these used 6.4 vCPU-hours."]}}